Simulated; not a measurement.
{"formula": "CuNb3O8", "space_group": "P2_1/c", "property": "an insulator's band gap by Slater's half-occupation idea, a semilocal stand-in for GW", "method": {"name": "the DFT-1/2 method, starting from the crystal as relaxed in r²SCAN", "program": "VASP 6.6.1; Quantum ESPRESSO 7.5 for the free atoms' tabulated potentials", "run_in": "PBEsol-1/2", "in_general": "Ferreira, Marques and Teles's method (2008) adds to PBEsol the change in an atom's potential on losing half an electron, cut off to give the widest gap. It is self-consistent, without spin–orbit coupling. Against Tran and Blaha's measured gaps (2017), ours average 0.3 eV too wide for 32 semiconductors (at worst 1.0), and too narrow for five wide-gap oxides (0.5), seven wide-gap halides (1.0), and copper(I) oxide and halides (0.9). Quantum ESPRESSO's atomic code gives that change in the potential, and VASP the levels. Our own scripts trim the change, add it to the PAW data, choose the shells and radii, and find the band edges.", "caveats": ["The compounds of copper(I) that we compared with measurement have much Cu d at the top too. On average the gaps of three halides and an oxide came out 0.9 eV too narrow, and those of six chalcopyrites with S, Se or Te 0.3 eV.", "Its base functional and its rule for d shells were kept here partly because the alternatives overshot measured gaps further, and this crystal may have been among those compared."]}, "structure": {"cell": {"a": 7.523, "b": 5.047, "c": 15.314, "beta": 107.35}, "sites": [["Cu", "4e", 0.2409, 0.244, 0.0801], ["Nb", "4e", 0.0164, 0.7448, 0.1645], ["Nb", "4e", 0.2478, 0.7494, 0.4242], ["Nb", "4e", 0.4911, 0.2378, 0.3324], ["O", "4e", 0.0032, 0.0692, 0.0987], ["O", "4e", 0.0849, 0.581, 0.7844], ["O", "4e", 0.1475, 0.0734, 0.4527], ["O", "4e", 0.2349, 0.6025, 0.1549], ["O", "4e", 0.2782, 0.0781, 0.8452], ["O", "4e", 0.3507, 0.6028, 0.5387], ["O", "4e", 0.416, 0.0724, 0.2182], ["O", "4e", 0.4585, 0.5737, 0.8995]], "relaxed_in": "r²SCAN", "starting_structure": "a calculated one from the Materials Project"}, "values": {"band_gap_in_PBEsol-1/2_in_eV": 1.77, "excess_of_the_least_direct_gap_over_the_band_gap_in_PBEsol-1/2_in_eV": 0.1}, "notes_on_the_results": {"notes": ["Band gap in PBEsol-1/2, by VASP, on the structure that r²SCAN gave: 1.77 eV, indirect, from the zone-boundary point k = (0.5, 0.5, −0.5) to a point near k = (0, 0.25, 0). The least direct gap is 1.87 eV, at a point near k = (0.26, 0.37, −0.56). Here k is in the reciprocal axes of the conventional cell.", "In plain PBEsol, the valence top's projection on the atoms' orbitals is 79% Cu d and 14% O p. Half an electron was taken from Cu 3d.", "The radii were scanned on a coarser k-mesh, where plain PBEsol gives a gap of 0.80 eV. With Cu 3d's potential cut off at 1.43, 1.67 and 1.95 Å, the gap is 1.75, 1.76 and 1.73 eV, against 0.80 without it, so 1.60 Å was taken, at the peak of a curve through those. With O 2p's potential cut off at 0.48, 0.57 and 0.66 Å, the gap is 1.76, 1.74 and 1.72 eV, against 1.77 without it, so it was left out.", "With the correction, the projection is 63% Cu d and 31% O p at the valence top, and 85% Nb d at the conduction bottom. The compounds of copper(I) that we compared with measurement have much Cu d at the top too. On average the gaps of three halides and an oxide came out 0.9 eV too narrow, and those of six chalcopyrites with S, Se or Te 0.3 eV.", "Band gap in r²SCAN itself, by our DFT code in the ground state: 0.85 eV, indirect, from the zone-boundary point k = (0.5, 0.5, −0.5) to a point near k = (0, 0.26, 0)."]}, "run_times": {"this_calculation": ["VASP, PBEsol-1/2 ground state and band-edge search, with the coarser runs that choose the correction (48 atoms, 36 k-points): 3.2 h on 16 vCPUs (AMD EPYC)."]}}